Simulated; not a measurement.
{"formula": "CaCu10In", "space_group": "Pmmm", "property": "electric field gradients and quadrupole couplings", "method": {"name": "r²SCAN", "program": "dft", "known_error": "In our tests on 74 crystals, 83 quadrupole couplings of various elements lay typically 10% from the measured ones, and within 25% four times in five, though small ones can be far off."}, "notes": ["The gradients are for atoms at rest. Vzz is the tensor's principal value of largest size. A coupling is the size of eQVzz/h, for the isotope's tabulated quadrupole moment Q (Stone, IAEA, INDC(NDS)-0833, 2021). A site's number counts its element's sites in the structure's order.", "Spin–orbit coupling is left out, which can move the gradients at and beside In. In our tests it moved some heavy elements' by next to nothing, and Bi's in Bi₂Se₃ by over half."], "caution": "Some of these results are doubtful; see the notes after them.", "structure": {"cell": {"a": 4.055, "b": 4.923, "c": 8.576}, "sites": [["Ca", "1a", 0, 0, 0], ["Cu", "1d", 0.5, 0, 0.5], ["Cu", "1f", 0.5, 0.5, 0], ["Cu", "2q", 0, 0, 0.3432], ["Cu", "2r", 0, 0.5, 0.1802], ["Cu", "4v", 0.5, 0.2497, 0.2522], ["In", "1g", 0, 0.5, 0.5]], "relaxed_in": "r²SCAN", "starting_structure": "a calculated one from the Alexandria database"}, "values": {"sites": {"Ca": {"Vzz_1e21_V_per_m2": 2.44, "asymmetry": 0.07, "isotope": "43Ca", "quadrupole_coupling_size_MHz": 2.41, "highest_NQR_line_MHz": 0.516}, "Cu1": {"Vzz_1e21_V_per_m2": -4.4, "asymmetry": 0.99, "isotope": "63Cu", "quadrupole_coupling_size_MHz": 23.4, "highest_NQR_line_MHz": 13.5}, "Cu2": {"Vzz_1e21_V_per_m2": -5.94, "asymmetry": 0.92, "Vzz_axis": "along c", "isotope": "63Cu", "quadrupole_coupling_size_MHz": 31.6, "highest_NQR_line_MHz": 17.9}, "Cu3": {"Vzz_1e21_V_per_m2": -4.56, "asymmetry": 0.16, "Vzz_axis": "along a", "isotope": "63Cu", "quadrupole_coupling_size_MHz": 24.3, "highest_NQR_line_MHz": 12.2}, "Cu4": {"Vzz_1e21_V_per_m2": -4.89, "asymmetry": 0.13, "Vzz_axis": "along a", "isotope": "63Cu", "quadrupole_coupling_size_MHz": 26.0, "highest_NQR_line_MHz": 13.0}, "Cu5": {"Vzz_1e21_V_per_m2": -5.31, "asymmetry": 0.86, "Vzz_axis": "at 31° to its shortest bond (to Cu)", "isotope": "63Cu", "quadrupole_coupling_size_MHz": 28.2, "highest_NQR_line_MHz": 15.8}, "In": {"Vzz_1e21_V_per_m2": 14.0, "asymmetry": 0.03, "isotope": "115In", "quadrupole_coupling_size_MHz": 261, "highest_NQR_line_MHz": 43.6}}}, "ground_state": {"method": "r²SCAN", "program": "dft", "energy_above_hull_meV_per_atom": 70, "magnetic_order": "none"}, "notes_on_the_results": {"notes": ["By Löwdin's projections, Cu2's d orbitals hold 9.78 electrons, and dxy + dx²−y² − (dxz + dyz)/2 − dz² is +0.02, with z along the axis of Vzz; Cu4's d orbitals hold 9.78 electrons, and dxy + dx²−y² − (dxz + dyz)/2 − dz² is +0.01, with z along the axis of Vzz; Cu5's d orbitals hold 9.79 electrons, and dxy + dx²−y² − (dxz + dyz)/2 − dz² is +0.02, with z along the axis of Vzz. These counts move charge from anions to cations, so they compare only between sites with like neighbours, and to about 0.03 electron. A positive imbalance makes Vzz more positive, but uneven p orbitals, which aren't counted, often outweigh it.", "At Ca and In, a coarser mesh of k-points may change the gradient by up to a quarter, or by 0.04 × 10²¹ V/m² where it is small.", "Where the asymmetry is near 1, Vzz's sign and axis say little."]}, "run_times": {"this_property": ["r²SCAN single point with electric field gradients (12 atoms, 1,144 k-points): 44 s on 16 vCPUs (Intel Xeon).", "r²SCAN single point with electric field gradients (12 atoms, 504 k-points): 85 s on 4 vCPUs (Intel Xeon).", "r²SCAN single point (12 atoms, 504 k-points): 1.9 min on 4 vCPUs (Intel Xeon).", "Together these used 25 vCPU-minutes."]}}